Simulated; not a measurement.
{"formula": "CdSnSbP", "space_group": "I2_12_12_1", "property": "effective masses", "method": {"name": "HSE06 with spin–orbit coupling and without phonons, as the bare bands' conductivity masses, averaged over each edge's carriers at 300 K", "program": "dft"}, "caution": "Some of these results are doubtful; see the notes after them.", "structure": {"cell": {"a": 6.127, "b": 6.264, "c": 12.297}, "sites": [["Cd", "4c", 0, 0.25, 0.1033], ["Sn", "4c", 0, 0.25, 0.6175], ["Sb", "4a", 0.2352, 0, 0.25], ["P", "4b", 0.25, 0.5161, 0]], "relaxed_in": "r²SCAN+rVV10", "starting_structure": "a calculated one from the Open Quantum Materials Database"}, "values": {"electron_mass_mₑ": 0.047, "electron_mass_in_the_lightest_direction_mₑ": 0.042, "electron_mass_in_the_heaviest_direction_mₑ": 0.051, "electron_density_of_states_mass_mₑ": 0.039, "effective_density_of_conduction_states_at_300_K_per_cm3": 1.9e+17, "hole_mass_mₑ": 0.27, "hole_mass_in_the_lightest_direction_mₑ": 0.2, "hole_mass_in_the_heaviest_direction_mₑ": 0.4, "hole_density_of_states_mass_mₑ": 0.22, "effective_density_of_valence_states_at_300_K_per_cm3": 2.6e+18}, "ground_state": {"method": "r²SCAN+rVV10", "program": "dft", "energy_above_hull_meV_per_atom": 44, "magnetic_order": "none"}, "notes_on_the_results": {"notes": ["Electrons at 300 K, from the DFT code's levels in HSE06, with spin–orbit coupling. The sums are on a k-mesh of 215,040 points, which is filled where there are carriers. HSE06's levels were found at 79 distinct points, and give a gap of 0.24 eV. The electrons lie in one valley at Γ.", "Over all their valleys, the conductivity mass is 0.042 mₑ along a, 0.048 along c and 0.051 along b, with a harmonic mean of 0.047. The density-of-states mass is 0.039 mₑ, and so the complexity factor is 0.8, which is that mass over the conductivity mass's harmonic mean in all three directions, both unrounded, to the power 3/2. Among the calculated states within 0.1 eV of the edge, the next band lies at least 1.44 eV higher at the same wavevector.", "The least direct gap is only 0.24 eV. Light masses often go nearly as that gap, and then share HSE06's error in it. Their mean at 300 K can be well above the mass at the edge itself.", "Holes at 300 K, from the DFT code's levels in HSE06, with spin–orbit coupling. The sums are on a k-mesh of 48,384 points, which is filled where there are carriers. HSE06's levels were found at 256 distinct points, and give a gap of 0.24 eV. The holes lie in one valley at Γ.", "Over all their valleys, the conductivity mass is 0.20 mₑ along a, 0.28 along b and 0.40 along c, with a harmonic mean of 0.27. The density-of-states mass is 0.22 mₑ, and so the complexity factor is 0.7, which is that mass over the conductivity mass's harmonic mean in all three directions, both unrounded, to the power 3/2. Among the calculated states within 0.1 eV of the edge, the next band lies at least 0.10 eV lower at the same wavevector.", "These values aren't quite converged: between two k-meshes the masses differ by up to 10%, and the complexity factors by up to 10%.", "The remaining notes are on the crystal's structure and ground state.", "In r²SCAN+rVV10, a gap as narrow as this crystal's is often half the real one, or less."], "on_the_method": {"known_error": "We have no test on so narrow a gap, and in our tests on 15 crystals without moments and with gaps over 1 eV, HSE06's electron masses were typically 10% from the measured ones, while holes' are less sure."}}, "run_times": {"this_property": ["HSE06 single point with band energies, 4 runs (8 atoms, 75 k-points): from 67 s to 86 s (both of those: bands at 4 k-points) on 16 vCPUs (AMD EPYC), summing to 5.0 min.", "r²SCAN single point with band energies, 2 runs (8 atoms, 32 k-points, bands at 59 k-points): 14 to 15 s each on 4 vCPUs (AMD EPYC).", "r²SCAN+SOC single point with band energies, 2 runs (8 atoms, 32 k-points, bands at 59 k-points): 33 to 34 s each on 16 vCPUs (AMD EPYC).", "HSE06+SOC single point with band energies, 39 runs (8 atoms, 32 k-points): from 3.1 min (bands at 2 k-points) to 18 min (bands at 10 k-points) on 16 vCPUs, summing to 5.3 h.", "Together these used 86 vCPU-hours."]}}